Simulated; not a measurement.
{"material": "monolayer SnO on Fe(100)", "family": "contacts to monolayer semiconductors", "design": {"channel": "SnO", "contact": "Fe", "face": "(100)"}, "system": "monolayer SnO on Fe(100)", "channel": "SnO", "contact": "Fe", "contact_structure": "bcc", "contact_face": "(100)", "method": "One unstrained sheet on a slab of the contact, relaxed in r²SCAN+rVV10 by our DFT code, with 0.1 eV of Gaussian smearing, from a structure that the learned potential PET-MAD had chosen and relaxed. The free sheet's HSE06 band edges, with spin–orbit shifts from r²SCAN in VASP, are placed by the electrostatic potential at the sheet's innermost atoms. The values are the cells' weighted mean.", "check_against_measurements": {"summary": "Against published spectra of 18 monolayers on clean conductors (such as those of Bruix et al.), hole barriers were 0.20 eV off (root mean square, and 0.64 at worst), and the change from one channel to another 0.13 eV off, while three monolayer transistors' electron barriers (Xing et al. and Liu et al.) were 0.16 to 0.63 eV under the calculated ones. The change from one contact to another is much less sure: in those spectra it was 0.23 eV off, no better than predicting no change (0.20), and in devices, mostly of thicker flakes that were calculated as one sheet, it was 0.34 eV off against 0.42, a gain that rests on one laboratory's series, with only 5 of 14 large calculated changes measured at half their size or more. One more measured contact gave no result, as its relaxation didn't settle. A later comparison, with one spectrum each of MoSSe, WSSe, PtTe₂, phosphorene, arsenene and PbI₂ (such as that of Sakano et al.), was worse: their hole barriers were 0.38 eV off (0.73 for phosphorene), and a change of channel 0.41 eV, against 0.73 for predicting none. Beyond those, only the dichalcogenides of Mo and W, PtSe₂, InSe and GaSe were compared. The other properties, the metallic compounds and most of the other contacts weren't.", "properties": {"electron barrier": {"bar": "missed, with an error of 0.23 eV in a change of contact in spectra, against 0.20 for predicting no change, though it met the bar in devices and, over all the spectra, for a change of channel", "least_change_taken_as_resolved": "0.45 eV"}, "hole barrier": {"bar": "missed, with an error of 0.23 eV in a change of contact in spectra, against 0.20 for predicting no change, though it met the bar in devices and, over all the spectra, for a change of channel", "least_change_taken_as_resolved": "0.45 eV"}}, "failed": {"a barrier's change between two contacts, against spectra": "an error in a change of 0.23 eV, against a bar of 0.40 and 0.20 for predicting no change, though it beat that against devices"}}, "limits": "This is an ideal, clean and static contact to an undoped sheet, unlike a metal that is evaporated straight onto one. The free sheet's edges are moved rigidly, which leaves out the contact's screening of the gap and the mixing of their states. Barriers read from transistors can be far lower. Only pure Fe, Co and Ni have spin, and no charge density wave is looked for, though a contact's free top layer can relax into one. The sheet can shift one thin slab's work function by up to about 0.3 eV.", "caution": "Some of these results are doubtful; see the notes after them.", "definitions": "The electron barrier is the sheet's conduction edge less the Fermi level, and the hole barrier the Fermi level less its valence edge. The spacing is between the two facing planes of atoms. The work of separation parts the two without letting either relax.", "free_sheet": {"structure": "litharge type", "lattice_A": [3.755, 3.755], "ionisation_energy_eV": 6.131, "electron_affinity_eV": 2.143}, "values": {"electron_barrier_eV": 2.189, "hole_barrier_eV": 1.799, "work_function_of_slab_underside_eV": 3.868, "vacuum_level_change_on_adding_sheet_eV": 0.468, "rigid_work_of_separation_J_per_m2": 1.696, "spacing_between_outer_planes_A": 2.334}, "cells": [{"contact_thickness": "6 planes", "contact_strains": [-0.0204, -0.0204], "area_A2": 70.5, "weight": 0.5, "values": {"electron_barrier_eV": 2.106, "hole_barrier_eV": 1.882, "work_function_of_slab_underside_eV": 3.864, "vacuum_level_change_on_adding_sheet_eV": 0.398, "rigid_work_of_separation_J_per_m2": 1.549, "spacing_between_outer_planes_A": 2.361}, "largest_force_eV_per_A": 0.038, "structure_from_learned_potential": {"cell_A": [[3.755, 7.51, 0.0], [-7.51, 3.755, 0.0], [0.0, 0.0, 25.018]], "symbols": ["Sn", "Sn", "O", "O", "Sn", "Sn", "O", "O", "Sn", "Sn", "O", "O", "Sn", "Sn", "O", "O", "Sn", "Sn", "O", "O", "Fe", "Fe", "Fe", "Fe", "Fe", "Fe", "Fe", "Fe", "Fe", "Fe", "Fe", "Fe", "Fe", "Fe", "Fe", "Fe", "Fe", "Fe", "Fe", "Fe", "Fe", "Fe", "Fe", "Fe", "Fe", "Fe", "Fe", "Fe", "Fe", "Fe", "Fe", "Fe", "Fe", "Fe", "Fe", "Fe", "Fe", "Fe", "Fe", "Fe", "Fe", "Fe", "Fe", "Fe", "Fe", "Fe", "Fe", "Fe", "Fe", "Fe", "Fe", "Fe", "Fe", "Fe"], "positions_A": [[-3.524, 10.289, 17.889], [-1.917, 11.876, 15.198], [-3.541, 12.15, 16.685], [-1.598, 10.34, 16.77], [-3.584, 14.032, 17.903], [-1.688, 15.798, 15.655], [-3.697, 15.881, 16.605], [-1.632, 14.266, 17.033], [0.117, 6.512, 17.783], [2.107, 8.352, 15.566], [0.164, 8.339, 16.568], [2.034, 6.49, 16.676], [0.223, 10.209, 17.985], [1.849, 12.128, 15.685], [0.514, 12.172, 17.267], [2.025, 10.156, 16.677], [0.277, 14.145, 18.018], [2.084, 15.996, 15.526], [0.268, 16.033, 16.632], [2.025, 14.104, 16.53], [-2.461, 7.651, 13.19], [-0.016, 6.267, 13.081], [2.428, 4.82, 13.225], [-3.678, 4.883, 13.643], [-1.402, 3.819, 13.273], [1.374, 2.525, 13.409], [-5.212, 2.484, 13.384], [-2.318, 1.239, 13.202], [0.018, 0.18, 13.295], [-0.503, 8.312, 12.113], [2.027, 6.788, 12.094], [-3.34, 9.524, 12.129], [-2.09, 5.661, 12.132], [0.525, 4.235, 12.107], [-4.247, 6.626, 12.198], [-3.34, 3.094, 12.182], [-0.47, 2.095, 12.138], [-5.408, 4.45, 12.165], [-2.503, 1.252, 10.733], [0.0, 0.0, 10.733], [-5.006, 2.503, 10.733], [0.0, 6.258, 10.733], [2.503, 5.006, 10.733], [-2.503, 7.51, 10.733], [-1.252, 3.755, 10.733], [1.252, 2.503, 10.733], [-3.755, 5.006, 10.733], [-0.626, 1.877, 9.4], [-5.632, 4.381, 9.4], [-3.129, 3.129, 9.4], [1.877, 6.884, 9.4], [-3.129, 9.387, 9.4], [-0.626, 8.136, 9.4], [0.626, 4.381, 9.4], [-4.381, 6.884, 9.4], [-1.877, 5.632, 9.4], [1.252, 2.503, 8.084], [-3.755, 5.006, 8.084], [-1.252, 3.755, 8.084], [0.0, 0.0, 8.084], [-5.006, 2.503, 8.084], [-2.503, 1.252, 8.084], [2.503, 5.006, 8.084], [-2.503, 7.51, 8.084], [0.0, 6.258, 8.084], [-4.381, 6.884, 7.0], [-1.877, 5.632, 7.0], [0.626, 4.381, 7.0], [-5.632, 4.381, 7.0], [-3.129, 3.129, 7.0], [-0.626, 1.877, 7.0], [-3.129, 9.387, 7.0], [-0.626, 8.136, 7.0], [1.877, 6.884, 7.0]]}, "structure_after_dft": {"cell_A": [[3.755, 7.51, 0.0], [-7.51, 3.755, 0.0], [0.0, 0.0, 25.018]], "symbols": ["Sn", "Sn", "O", "O", "Sn", "Sn", "O", "O", "Sn", "Sn", "O", "O", "Sn", "Sn", "O", "O", "Sn", "Sn", "O", "O", "Fe", "Fe", "Fe", "Fe", "Fe", "Fe", "Fe", "Fe", "Fe", "Fe", "Fe", "Fe", "Fe", "Fe", "Fe", "Fe", "Fe", "Fe", "Fe", "Fe", "Fe", "Fe", "Fe", "Fe", "Fe", "Fe", "Fe", "Fe", "Fe", "Fe", "Fe", "Fe", "Fe", "Fe", "Fe", "Fe", "Fe", "Fe", "Fe", "Fe", "Fe", "Fe", "Fe", "Fe", "Fe", "Fe", "Fe", "Fe", "Fe", "Fe", "Fe", "Fe", "Fe", "Fe"], "positions_A": [[-3.41, 10.516, 18.345], [-1.846, 11.917, 15.387], [-3.538, 12.276, 17.08], [-1.523, 10.496, 17.162], [-3.494, 14.119, 18.34], [-1.635, 16.053, 16.172], [-3.646, 16.038, 17.157], [-1.587, 14.424, 17.432], [0.133, 6.642, 18.363], [2.075, 8.494, 16.108], [0.204, 8.496, 17.204], [2.058, 6.636, 17.284], [0.243, 10.442, 18.458], [1.964, 12.274, 16.152], [0.502, 12.353, 17.608], [2.061, 10.326, 17.174], [0.284, 14.282, 18.452], [2.154, 16.15, 16.062], [0.326, 16.212, 17.134], [2.079, 14.258, 17.028], [-2.433, 7.517, 13.582], [-0.008, 6.165, 13.584], [2.489, 4.966, 13.542], [-3.566, 4.981, 13.718], [-1.342, 3.836, 13.673], [1.192, 2.562, 13.597], [-5.024, 2.356, 13.651], [-2.473, 1.278, 13.573], [-0.081, 0.038, 13.617], [-0.591, 8.115, 12.118], [1.87, 6.875, 12.126], [-3.138, 9.391, 12.145], [-1.876, 5.646, 12.113], [0.606, 4.371, 12.119], [-4.372, 6.856, 12.161], [-3.144, 3.132, 12.151], [-0.63, 1.902, 12.134], [-5.622, 4.38, 12.187], [-2.503, 1.252, 10.673], [0.0, 0.0, 10.673], [-5.006, 2.503, 10.673], [0.0, 6.258, 10.673], [2.503, 5.006, 10.673], [-2.503, 7.51, 10.673], [-1.252, 3.755, 10.673], [1.252, 2.503, 10.673], [-3.755, 5.006, 10.673], [-0.626, 1.877, 9.201], [-5.632, 4.381, 9.201], [-3.129, 3.129, 9.201], [1.877, 6.884, 9.201], [-3.129, 9.387, 9.201], [-0.626, 8.136, 9.201], [0.626, 4.381, 9.201], [-4.381, 6.884, 9.201], [-1.877, 5.632, 9.201], [1.252, 2.503, 7.718], [-3.755, 5.006, 7.718], [-1.252, 3.755, 7.718], [0.0, 0.0, 7.718], [-5.006, 2.503, 7.718], [-2.503, 1.252, 7.718], [2.503, 5.006, 7.718], [-2.503, 7.51, 7.718], [0.0, 6.258, 7.718], [-4.381, 6.884, 6.303], [-1.877, 5.632, 6.303], [0.626, 4.381, 6.303], [-5.632, 4.381, 6.303], [-3.129, 3.129, 6.303], [-0.626, 1.877, 6.303], [-3.129, 9.387, 6.303], [-0.626, 8.136, 6.303], [1.877, 6.884, 6.303]]}}, {"contact_thickness": "7 planes", "contact_strains": [-0.0204, -0.0204], "area_A2": 70.5, "weight": 0.5, "values": {"electron_barrier_eV": 2.273, "hole_barrier_eV": 1.715, "work_function_of_slab_underside_eV": 3.871, "vacuum_level_change_on_adding_sheet_eV": 0.537, "rigid_work_of_separation_J_per_m2": 1.844, "spacing_between_outer_planes_A": 2.307}, "largest_force_eV_per_A": 0.115, "structure_from_learned_potential": {"cell_A": [[3.755, 7.51, 0.0], [-7.51, 3.755, 0.0], [0.0, 0.0, 26.281]], "symbols": ["Sn", "Sn", "O", "O", "Sn", "Sn", "O", "O", "Sn", "Sn", "O", "O", "Sn", "Sn", "O", "O", "Sn", "Sn", "O", "O", "Fe", "Fe", "Fe", "Fe", "Fe", "Fe", "Fe", "Fe", "Fe", "Fe", "Fe", "Fe", "Fe", "Fe", "Fe", "Fe", "Fe", "Fe", "Fe", "Fe", "Fe", "Fe", "Fe", "Fe", "Fe", "Fe", "Fe", "Fe", "Fe", "Fe", "Fe", "Fe", "Fe", "Fe", "Fe", "Fe", "Fe", "Fe", "Fe", "Fe", "Fe", "Fe", "Fe", "Fe", "Fe", "Fe", "Fe", "Fe", "Fe", "Fe", "Fe", "Fe", "Fe", "Fe", "Fe", "Fe", "Fe", "Fe", "Fe", "Fe", "Fe", "Fe", "Fe"], "positions_A": [[-3.496, 10.232, 19.169], [-1.902, 11.849, 16.482], [-3.507, 12.1, 17.99], [-1.571, 10.288, 18.047], [-3.562, 13.99, 19.185], [-1.666, 15.748, 16.932], [-3.667, 15.847, 17.886], [-1.611, 14.22, 18.314], [0.148, 6.48, 19.048], [2.157, 8.3, 16.83], [0.207, 8.302, 17.815], [2.065, 6.446, 17.947], [0.265, 10.162, 19.238], [1.892, 12.092, 16.944], [0.544, 12.126, 18.511], [2.072, 10.113, 17.929], [0.309, 14.096, 19.281], [2.113, 15.964, 16.794], [0.29, 15.984, 17.899], [2.058, 14.07, 17.794], [-2.468, 7.649, 14.467], [-0.019, 6.261, 14.366], [2.443, 4.83, 14.504], [-3.682, 4.87, 14.902], [-1.396, 3.813, 14.537], [1.378, 2.53, 14.728], [-5.206, 2.474, 14.661], [-2.331, 1.245, 14.473], [0.0, 0.169, 14.608], [-0.511, 8.299, 13.37], [2.017, 6.794, 13.362], [-3.331, 9.534, 13.401], [-2.083, 5.666, 13.402], [0.544, 4.232, 13.383], [-4.259, 6.623, 13.484], [-3.342, 3.086, 13.452], [-0.445, 2.08, 13.429], [-5.441, 4.451, 13.446], [-2.503, 1.252, 11.999], [0.0, 0.0, 11.999], [-5.006, 2.503, 11.999], [0.0, 6.258, 11.999], [2.503, 5.006, 11.999], [-2.503, 7.51, 11.999], [-1.252, 3.755, 11.999], [1.252, 2.503, 11.999], [-3.755, 5.006, 11.999], [-0.626, 1.877, 10.712], [-5.632, 4.381, 10.712], [-3.129, 3.129, 10.712], [1.877, 6.884, 10.712], [-3.129, 9.387, 10.712], [-0.626, 8.136, 10.712], [0.626, 4.381, 10.712], [-4.381, 6.884, 10.712], [-1.877, 5.632, 10.712], [1.252, 2.503, 9.42], [-3.755, 5.006, 9.42], [-1.252, 3.755, 9.42], [0.0, 0.0, 9.42], [-5.006, 2.503, 9.42], [-2.503, 1.252, 9.42], [2.503, 5.006, 9.42], [-2.503, 7.51, 9.42], [0.0, 6.258, 9.42], [-4.381, 6.884, 8.1], [-1.877, 5.632, 8.1], [0.626, 4.381, 8.1], [-5.632, 4.381, 8.1], [-3.129, 3.129, 8.1], [-0.626, 1.877, 8.1], [-3.129, 9.387, 8.1], [-0.626, 8.136, 8.1], [1.877, 6.884, 8.1], [-2.503, 7.51, 7.0], [0.0, 6.258, 7.0], [2.503, 5.006, 7.0], [-3.755, 5.006, 7.0], [-1.252, 3.755, 7.0], [1.252, 2.503, 7.0], [-1.252, 10.013, 7.0], [1.252, 8.761, 7.0], [3.755, 7.51, 7.0]]}, "structure_after_dft": {"cell_A": [[3.755, 7.51, 0.0], [-7.51, 3.755, 0.0], [0.0, 0.0, 26.281]], "symbols": ["Sn", "Sn", "O", "O", "Sn", "Sn", "O", "O", "Sn", "Sn", "O", "O", "Sn", "Sn", "O", "O", "Sn", "Sn", "O", "O", "Fe", "Fe", "Fe", "Fe", "Fe", "Fe", "Fe", "Fe", "Fe", "Fe", "Fe", "Fe", "Fe", "Fe", "Fe", "Fe", "Fe", "Fe", "Fe", "Fe", "Fe", "Fe", "Fe", "Fe", "Fe", "Fe", "Fe", "Fe", "Fe", "Fe", "Fe", "Fe", "Fe", "Fe", "Fe", "Fe", "Fe", "Fe", "Fe", "Fe", "Fe", "Fe", "Fe", "Fe", "Fe", "Fe", "Fe", "Fe", "Fe", "Fe", "Fe", "Fe", "Fe", "Fe", "Fe", "Fe", "Fe", "Fe", "Fe", "Fe", "Fe", "Fe", "Fe"], "positions_A": [[-3.63, 10.65, 19.702], [-1.808, 11.92, 16.613], [-3.899, 12.456, 18.611], [-1.725, 10.655, 18.46], [-3.776, 14.314, 19.717], [-1.847, 16.166, 17.532], [-3.906, 16.163, 18.412], [-1.833, 14.618, 18.871], [-0.081, 6.709, 19.739], [1.841, 8.629, 17.537], [-0.002, 8.604, 18.655], [1.84, 6.704, 18.664], [-0.004, 10.625, 19.834], [1.657, 12.45, 17.512], [0.225, 12.55, 19.008], [1.74, 10.534, 18.493], [0.051, 14.468, 19.858], [1.984, 16.25, 17.452], [0.138, 16.34, 18.462], [1.863, 14.388, 18.44], [-2.369, 7.454, 15.031], [0.021, 6.215, 15.08], [2.373, 5.064, 14.953], [-3.474, 5.023, 15.094], [-1.212, 3.89, 15.027], [1.234, 2.665, 15.006], [-5.033, 2.273, 15.012], [-2.57, 1.18, 14.983], [-0.154, -0.0, 15.009], [-0.611, 8.106, 13.45], [1.856, 6.888, 13.462], [-3.16, 9.378, 13.529], [-1.856, 5.658, 13.455], [0.605, 4.396, 13.465], [-4.351, 6.874, 13.566], [-3.144, 3.134, 13.549], [-0.634, 1.905, 13.537], [-5.632, 4.38, 13.57], [-2.503, 1.252, 12.048], [0.0, 0.0, 12.048], [-5.006, 2.503, 12.048], [0.0, 6.258, 12.048], [2.503, 5.006, 12.048], [-2.503, 7.51, 12.048], [-1.252, 3.755, 12.048], [1.252, 2.503, 12.048], [-3.755, 5.006, 12.048], [-0.626, 1.877, 10.576], [-5.632, 4.381, 10.576], [-3.129, 3.129, 10.576], [1.877, 6.884, 10.576], [-3.129, 9.387, 10.576], [-0.626, 8.136, 10.576], [0.626, 4.381, 10.576], [-4.381, 6.884, 10.576], [-1.877, 5.632, 10.576], [1.252, 2.503, 9.107], [-3.755, 5.006, 9.107], [-1.252, 3.755, 9.107], [0.0, 0.0, 9.107], [-5.006, 2.503, 9.107], [-2.503, 1.252, 9.107], [2.503, 5.006, 9.107], [-2.503, 7.51, 9.107], [0.0, 6.258, 9.107], [-4.381, 6.884, 7.625], [-1.877, 5.632, 7.625], [0.626, 4.381, 7.625], [-5.632, 4.381, 7.625], [-3.129, 3.129, 7.625], [-0.626, 1.877, 7.625], [-3.129, 9.387, 7.625], [-0.626, 8.136, 7.625], [1.877, 6.884, 7.625], [-2.503, 7.51, 6.203], [0.0, 6.258, 6.203], [2.503, 5.006, 6.203], [-3.755, 5.006, 6.203], [-1.252, 3.755, 6.203], [1.252, 2.503, 6.203], [-1.252, 10.013, 6.203], [1.252, 8.761, 6.203], [3.755, 7.51, 6.203]]}}], "notes_on_the_results": {"notes": ["in the first cell, the atoms of the sheet's lowest plane lie from 1.77 to 2.56 Å over the contact's top plane, and the barriers are means over places that differ by up to 0.32 eV", "in the second cell, the atoms of the sheet's lowest plane lie from 1.59 to 2.52 Å over the contact's top plane, and the barriers are means over places that differ by up to 0.33 eV", "a bond in the sheet has changed by over 10%, so the barriers only say where the free sheet's edges would lie"]}, "run_times": ["starting structure from the learned potential PET-MAD, 2 runs (74 to 83 atoms): 90 to 126 s each on 16 vCPUs (AMD EPYC, Intel Xeon).", "r²SCAN+rVV10 relaxation in our DFT code, 4 runs (74 to 83 atoms): 1,806 to 5,744 s each on 60 vCPUs (AMD EPYC, Intel Xeon).", "r²SCAN+rVV10 single point in our DFT code, 2 runs (74 to 83 atoms): 652 to 1,680 s each on 60 vCPUs (AMD EPYC, Intel Xeon).", "r²SCAN+rVV10 single points on the whole and its two parts in our DFT code, 2 runs (74 to 83 atoms): 388 to 929 s each on 60 vCPUs (AMD EPYC, Intel Xeon)."]}